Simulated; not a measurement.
{"formula": "PrHBrCl", "space_group": "R3m", "property": "effective masses", "method": {"name": "r²SCAN+rVV10 without spin–orbit coupling or phonons, as the bare bands' conductivity masses, averaged over each edge's carriers at 300 K", "program": "Our DFT code and BoltzTraP2 26.3.1", "known_error": "We have no test with 4f electrons in the core, and in our tests against HSE06 with spin–orbit coupling, r²SCAN's mean masses were 8% off for the electrons of 12 semiconductors and 13% off for the holes of nine, which were mostly too light."}, "notes": ["A carrier's mass is the harmonic mean over directions.", "The distance to the next band is the least at one k-point, among the states within 0.1 eV of the edge.", "Real 4f levels, which are left out, can lie within the gap, and then take the place of a band edge.", "Coordinates of k are in the reciprocal axes of the conventional cell.", "The remaining notes are on the crystal's structure and ground state.", "Pr is calculated as trivalent, with its 4f electrons held in the core, so their moment and levels are left out. Its PAW file is pslibrary's, regenerated with an added f projector that was set by agreement with VASP.", "The gap in r²SCAN+rVV10 is usually too narrow, but the 4f levels that are left out, above all Pr's and Tb's, can really lie inside a wide gap, and make the real one narrower still."], "values": {"electron_mass_mₑ": 1.5, "electron_masses_by_direction_mₑ": {"in the ab plane": 1.2, "along c": 4.5}, "electron_density_of_states_mass_mₑ": 3.3, "effective_density_of_conduction_states_at_300_K_per_cm3": 1.5e+20, "conduction_bottom_at": "zone-boundary point k = (0, 0, 1.5)", "distance_to_the_next_conduction_band_eV": 0.0, "hole_mass_mₑ": 1.7, "hole_masses_by_direction_mₑ": {"in the ab plane": 1.8, "along c": 1.6}, "hole_density_of_states_mass_mₑ": 1.9, "effective_density_of_valence_states_at_300_K_per_cm3": 6.7e+19, "valence_top_at": "zone-boundary point k = (0, 0, 1.5)", "distance_to_the_next_valence_band_eV": 0.8}, "structure": {"cell": {"a": 3.988, "c": 20.241}, "sites": [["Pr", "3a", 0, 0, 0], ["H", "3a", 0, 0, 0.3343], ["Br", "3a", 0, 0, 0.7643], ["Cl", "3a", 0, 0, 0.5795]], "relaxed_in": "r²SCAN+rVV10", "starting_structure": "a calculated one from the Alexandria database"}, "ground_state": {"method": "r²SCAN+rVV10", "program": "our DFT code", "energy_above_hull_meV_per_atom": 1, "magnetic_order_without_4f_moments": "none"}, "run_times": {"this_property": ["Our DFT code, r²SCAN+rVV10 single point with band energies, 7 runs (4 atoms, 108 k-points): from 6 s (bands at 1 k-point) to 15 s (bands at 320 k-points) on 4 vCPUs (Intel Xeon), summing to 72 s.", "BoltzTraP2, band interpolation and Boltzmann transport (4 atoms, 4 bands, 597 irreducible k-points): 29 s on 4 vCPUs (AMD EPYC).", "Together these used 6.7 vCPU-minutes."]}}